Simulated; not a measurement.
{"title": "HF breaking the Ge–Ge chain bond of (*Ge)(*GeH)₂GeCl, on Ge(110), with one H on each top Ge atom", "sort": "cleavage of a chain bond", "process": "chemical etching, by neutral molecules or atoms in a vacuum, with no ions, light or solvent", "equation": "(*Ge)(*GeH)₂GeCl + HF(g) → (*Ge)(*GeH)GeClF + *GeH₂", "notation": "A star marks an atom that is bound to the rest of the solid, a dot a dangling bond, and (g) one molecule or atom in the gas.", "surface": "Ge(110), with one H on each top Ge atom. On the reacting Ge atom, Cl took the place of H.", "molecules": ["HF, hydrogen fluoride"], "series": [{"series": "A molecule breaks one of a surface atom's bonds (the proton's relay: none; the surface: Ge(110), with one H on each top Ge atom; the site: 1; the bond: to *GeH (a chain bond); the atom's end groups: Cl; the atom's bonds to the solid: 3)", "what_changes": "the etchant", "here": "HF"}, {"series": "A molecule breaks one of a surface atom's bonds (the etchant: HF; the proton's relay: none; the surface: Ge(110), with one H on each top Ge atom; the site: 1; the bond: to *GeH (a chain bond); the atom's bonds to the solid: 3)", "what_changes": "the atom's end groups", "here": "Cl"}, {"series": "A molecule breaks one of a surface atom's bonds (the etchant: HF; the proton's relay: none; the atom's end groups: Cl; the atom's bonds to the solid: 3; the kind of bond: one to the solid)", "what_changes": "the surface and its site, and where an atom has unlike bonds the one that breaks", "here": "Ge(110), with one H on each top Ge atom; site 1; (*Ge)(*GeH)₂GeCl; bond to *GeH (a chain bond)"}], "method": {"slab": "The slab was cut from the bulk crystal, with 5 atomic layers and an H-capped back. The lowest layer and its H are held. For this record DFT relaxed all but the 24 held atoms of the slab's 84 (Ge₆₀H₂₃Cl), in a periodic cell of 12.00 by 11.31 Å at 90° (1.36 nm²) that is 25 Å high. The cell's sides and the held atoms' places were set beforehand, with our DFT code, another plane-wave PAW code.", "dft": "Plane-wave PAW DFT in VASP 6.6.1, with a cutoff of 500 eV, a 2×2 mesh of k-points shifted from Γ by 0.5 and 0.5 of a step, Gaussian smearing of 0.01 eV and a dipole correction. Each gas is one molecule in a box, at the same cutoff. The PAW datasets are VASP's Cl_h, F_GW_new, Ge_GW, Ge_d and H_GW, whose projectors are applied in real space on slabs. Of an element's two, the one with the d shell as valence is for its atoms in the bonds that the search named, those that leave, those bound to N, O or F before the step, and a gas's. Structures were converged on r²SCAN+rVV10's own forces, to 0.045 eV/Å unless a doubt says otherwise, by our optimiser, in which a learned potential only chooses the next point. Each energy is then a single point from a fresh start, with its total moment held at a whole number. Where a closed shell on a slab had orbitals that polarise easily, or a narrow gap, a start with opposed moments was tried too, and a triplet if that won, if the gap was narrow or, in r²SCAN+rVV10, if one atom had filled and empty levels close together. A molecule with a small gap was tried at other total moments. Other methods began from r²SCAN+rVV10's moments, and on a slab kept an open shell's total. The lowest state is given, and that search can miss a lower one. The values in HSE06-D3(BJ), rev-vdW-DF2 and RPBE are such single points on r²SCAN+rVV10's structures, and not those methods' own minima or saddles. RPBE has no dispersion term, so can put a state that dispersion binds, as it does a large adsorbed molecule, far too high. Short launches in RPBE start each run, seed its spins, and print the charges of r²SCAN+rVV10's orbitals, which they then hold still. Their energies and forces, of which VASP can warn, aren't used. HSE06's exact exchange is on VASP's coarser grid (PRECFOCK = Fast), which by an estimate puts about 1% of such cases off by 0.02 to 0.05 eV, or over 10% of a small value.", "search": "Paths were searched with the potential PET-MAD (PET-MAD-S 1.6, learned from r²SCAN without spin), with D3(BJ) added. From 2 choices of reacting atoms it relaxed 96 poses with the bonds half made, tried to climb from 2 of them to saddles, and drove the bonds from 26 other starts, and found 10 paths, repeats included. 2 of the lowest paths were then tried in DFT. Each saddle has a negative curvature in DFT, and was followed down on both sides. A lower path, or another reaction altogether, may exist. Any barrier between the gas and the path's start wasn't searched for in DFT. Beside those counts, a second search from 23 new starts, with another learned potential, offered DFT one further path. ", "clusters": "A value “on a cluster” is the slab's in HSE06-D3(BJ), plus the named method's less HSE06-D3(BJ)'s on H14ClFGe6, which is cut from each structure around the reacting atoms, with H on its 10 cut bonds. A gas is its own cluster. Those runs are PySCF's, all-electron and scalar-relativistic (X2C), with density fitting and no counterpoise correction. The functionals are in x2c-TZVPPall with added diffuse functions, and the VV10 and rVV10 terms are evaluated on densities that were converged without them. Whatever the cluster leaves out, such as most of a molecule's binding by dispersion, stays the hybrid's. As a test of the cut, the change from r²SCAN+rVV10 to HSE06-D3(BJ) in the reaction energy differs by 0.04 eV between cluster and slab, or 4% of that value. In six steps of deposition, ωB97M-V's values on a cluster lay a mean 0.07 eV (6%) from its values on the whole slab in our DFT code, mostly binding more, and 0.19 eV (25%) for one adsorption.", "zero_point_terms": "They are harmonic, from the vibrations of 12 atoms at and around the reacting bonds, with all the others held. DFT's are from central differences of 0.03 Å, which soften the turning of an X–H, so that a free H₂'s or HF's reads up to about 200i cm⁻¹. "}, "known_errors": ["Where 17 saddles from the same search were set against experiments, mostly for small molecules on silicon and metals, r²SCAN+rVV10's energy from the gas was off by 0.38 eV on average (70% of their mean size), and too low in 16. Against seven measured activation energies of eliminations from silanes, halodisilanes and germanes in the gas, r²SCAN+rVV10 with zero-point terms was off by 0.18 eV on average (8%), and missed our mark on the changes between like reactions (0.28 eV off, or about 100% of their mean size). On those molecules ωB97M-V (7%) and CCSD(T) (5%) met our marks. The highest step of one atom's removal didn't predict the measured activation energies of eight whole etches of Si and SiO₂, and missed our mark. Three of those, all by halogens or their atoms, had a stage for which no path to a stable product was found, and the other five were off by 0.8 eV on average (about 80%). These checks, and any counts of repeated searches, are from calculations in our DFT code, another code. The quickest 26 of 28 steps that were searched afresh in both codes had the same sort of outcome, though in one a search found only a part of the path. Their r²SCAN+rVV10 barriers and other energies differed by a mean 0.018 eV (under 2%), and by at most 0.05 eV but for two reaction energies (0.13 and 0.28 eV), whose searches probably found different products. The other 2 weren't compared.", "In a random 44 steps with a whole barrier, a harder search from another seed moved that by a mean 0.04 eV (3%), and lowered no highest saddle by over 0.05 eV, but in two it found only a barrier 0.3 or 0.5 eV (5 or 48%) higher. Of eight with a partial or stray path, it lowered one by 1.05 eV (75% of those barriers' mean). Of 11 with no barrier, it gave a saddle in one. ", "Energies are electronic ones, extrapolated to no smearing, with no zero-point, thermal or entropy terms and no spin–orbit coupling. They hold for this slab and coverage, and the slab's size wasn't varied for this case."], "reacting_bonds": {"mechanism_searched": "The reacting Ge atom gains F, and the Ge atom from which it parts gains H.", "site_and_mechanism": "directly", "bonds_to_form": ["Ge49–F85", "Ge57–H86"], "bonds_to_break": ["F85–H86", "Ge49–Ge57"]}, "outcome": "Two saddles were found on the path. On the way other bonds change, and later change back (in intermediate 1, Ge49–H86 and Ge57–F85 formed). Its highest saddle adds the acid across the bond the other way round, and the H and the halogen then change places. ", "values": [{"quantity": "barrier", "definition": "The energy of saddle 1 less that of the path's start. It's the path's largest rise from a minimum to a later saddle.", "eV": {"r²SCAN+rVV10": 2.08, "HSE06-D3(BJ)": 2.26, "rev-vdW-DF2": 1.94, "RPBE": 2.18, "ωB97M-V on a cluster": null}, "agreement": "The slab's 3 methods with dispersion span 0.32 eV, or 15% of r²SCAN+rVV10's value.", "zero_point_term_to_add_eV": {"r²SCAN+rVV10": -0.11}}, {"quantity": "saddle's energy from the gas", "definition": "The energy of saddle 1 less that of the reactants apart. It's negative where the saddle lies below the gas's level.", "eV": {"r²SCAN+rVV10": 1.76, "HSE06-D3(BJ)": 1.97, "rev-vdW-DF2": 1.64, "RPBE": 2.03, "ωB97M-V on a cluster": null}, "agreement": "The slab's 3 methods with dispersion agree on the sign, and span 0.33 eV, or 19% of r²SCAN+rVV10's value. RPBE, without dispersion, has the same sign as r²SCAN+rVV10.", "zero_point_term_to_add_eV": {"r²SCAN+rVV10": -0.06}}, {"quantity": "reverse barrier, with further reactions", "definition": "The energy of saddle 1 less that of intermediate 1. It's the largest such rise on the way back from the path's end. It isn't that of the equation as written, since other bonds have changed too (in intermediate 1, Ge49–H86 formed).", "eV": {"r²SCAN+rVV10": 1.05, "HSE06-D3(BJ)": 1.13, "rev-vdW-DF2": 0.86, "RPBE": 0.83, "ωB97M-V on a cluster": null}, "agreement": "The slab's 3 methods with dispersion span 0.27 eV, or 26% of r²SCAN+rVV10's value.", "zero_point_term_to_add_eV": {"r²SCAN+rVV10": -0.08}}, {"quantity": "adsorption energy", "definition": "The energy of the path's start less that of the reactants apart. It's negative where the gas binds, before it reacts. Only places near the reacting sites were searched.", "eV": {"r²SCAN+rVV10": -0.32, "HSE06-D3(BJ)": -0.29, "rev-vdW-DF2": -0.3, "RPBE": -0.14, "ωB97M-V on a cluster": null}, "agreement": "The slab's 3 methods with dispersion agree on the sign, and span 0.03 eV, or 9% of r²SCAN+rVV10's value. RPBE, without dispersion, has the same sign as r²SCAN+rVV10.", "zero_point_term_to_add_eV": {"r²SCAN+rVV10": 0.05}}, {"quantity": "reaction energy", "definition": "The energy of the path's end less that of the reactants apart. It's negative where the step releases energy. The product is the minimum in which this path ends, and may not be the lowest.", "eV": {"r²SCAN+rVV10": 0.9, "HSE06-D3(BJ)": 1.08, "rev-vdW-DF2": 0.98, "RPBE": 1.43, "ωB97M-V on a cluster": 0.96}, "agreement": "The slab's 3 methods with dispersion agree on the sign, and span 0.18 eV, or 20% of r²SCAN+rVV10's value. RPBE, without dispersion, has the same sign as r²SCAN+rVV10.", "zero_point_term_to_add_eV": {"r²SCAN+rVV10": 0.02}}, {"quantity": "reaction energy to the lowest product found", "definition": "The same equation's energy, to the lowest product found, which another step's search on this surface had reached, and DFT relaxed again here. No path to that product is given. This case's series take this value. Its route or site: directly. In it Ge49 is bonded to F85, Cl84, Ge57 and Ge45; Ge55 is bonded to H86, H78, Ge38 and Ge53; F85 is bonded to Ge49; H86 is bonded to Ge55.", "eV": {"r²SCAN+rVV10": 0.59, "HSE06-D3(BJ)": 0.8, "rev-vdW-DF2": 0.68, "RPBE": 1.15}, "agreement": "The slab's 3 methods with dispersion agree on the sign, and span 0.21 eV, or 36% of r²SCAN+rVV10's value. RPBE, without dispersion, has the same sign as r²SCAN+rVV10."}], "rate_constants": {"about": "log₁₀ of rates in s⁻¹ over one saddle at one site, by harmonic transition-state theory. Each takes its method's energies, and r²SCAN+rVV10's quantum vibrations of the atoms that the zero-point terms cover, with those under 50 cm⁻¹ raised to that. The spread is that of the methods with dispersion. It isn't the whole error, since tunnelling, other paths, anharmonic motion and the other atoms' entropy are left out. None is given where a barrier is too low for the theory, or from a molecule that the method binds by under 3kT. They haven't been checked against measurements, and aren't rates of growth or etching.", "tables": [{"of": "From the gas over saddle 1. It's for a free site and an ideal gas at 1 Torr, and holds while adsorbed molecules mostly desorb again. None is given where they would mostly fill the site.", "rates": [{"celsius": 25, "log10_per_second": {"r²SCAN+rVV10": -25.4, "HSE06-D3(BJ)": -29.0, "rev-vdW-DF2": -23.3, "RPBE": -29.9}, "spread_in_decades": 5.7}, {"celsius": 250, "log10_per_second": {"r²SCAN+rVV10": -13.1, "HSE06-D3(BJ)": -15.2, "rev-vdW-DF2": -11.9, "RPBE": -15.7}, "spread_in_decades": 3.3}, {"celsius": 600, "log10_per_second": {"r²SCAN+rVV10": -6.5, "HSE06-D3(BJ)": -7.7, "rev-vdW-DF2": -5.8, "RPBE": -8.0}, "spread_in_decades": 1.9}]}, {"of": "From the path's start over saddle 1. The molecule can desorb instead, so this doesn't rank gases by how readily they react.", "rates": [{"celsius": 25, "log10_per_second": {"r²SCAN+rVV10": -21.1, "HSE06-D3(BJ)": -24.2, "rev-vdW-DF2": -18.8, "RPBE": -22.7}, "spread_in_decades": 5.4}, {"celsius": 250, "log10_per_second": {"r²SCAN+rVV10": -6.9, "HSE06-D3(BJ)": -8.6, "rev-vdW-DF2": -5.6, "RPBE": null}, "spread_in_decades": 3.0}, {"celsius": 600, "log10_per_second": {"r²SCAN+rVV10": 0.6, "HSE06-D3(BJ)": -0.4, "rev-vdW-DF2": 1.5, "RPBE": null}, "spread_in_decades": 1.9}]}]}, "notes": ["ωB97M-V on a cluster gave no energy for the path's start, saddle 1, intermediate 1 and saddle 2. That calculation wasn't run."], "states": {"about": "All of these are r²SCAN+rVV10's, unless a key names another method. An atom's number is its place in the cell, and a bonded neighbour is any atom within about 1.3 times the sum of the covalent radii, which at a saddle can be a mere contact. Energies count from the surface before the step, with any arriving gas far away. An imaginary wavenumber is from DFT's curvature along a direction that the optimiser's model gave, so its size is roughly a lower limit. Stiff vibrations are the harmonic ones above 1300 cm⁻¹, of the atoms around the reacting bonds alone. A slab's gap and edges are those of the whole thin slab at its k-points, surface states and underside included, so they aren't the material's own. Those points omit Γ, so they can overstate even the slab's gap, and serve only to compare states. Where a molecule has no bound empty level, its LUMO is a state of its box. The dipole is the whole cell's, and is positive where its positive end is on top. Bader's charges are left out where their basins were doubtful, and on a slab with covalent bonds between like atoms, where their signs can mislead. Hirshfeld's are on another scale, and are usually several times smaller. ", "in_order": [{"state": "the surface before the step", "is": "a minimum", "lengths_Å": {"Ge49–Ge57": 2.43}, "stiff_vibrations_per_cm": [2049, 2051, 2076], "bonded_neighbours_Å": {"Ge49": "Cl84 2.21, Ge55 2.43, Ge57 2.43, Ge45 2.44", "Ge57": "H80 1.54, Ge51 2.43, Ge49 2.43, Ge40 2.44"}, "hirshfeld_charges_e": {"Ge49": 0.1, "Ge57": 0.05}, "gap_eV": {"r²SCAN+rVV10": 2.13, "HSE06-D3(BJ)": 2.47}, "band_edges_from_the_vacuum_eV": {"r²SCAN+rVV10": {"highest_filled": -5.2, "lowest_empty": -3.08}, "HSE06-D3(BJ)": {"highest_filled": -5.37, "lowest_empty": -2.9}}, "dipole_e_Å": -0.18}, {"state": "the arriving gas", "is": "a molecule of HF", "lengths_Å": {"F85–H86": 0.92}, "stiff_vibrations_per_cm": [4055], "bonded_neighbours_Å": {"F85": "H86 0.92", "H86": "F85 0.92"}, "hirshfeld_charges_e": {"F85": -0.22, "H86": 0.22}, "homo_lumo_gap_eV": {"r²SCAN+rVV10": 9.72, "HSE06-D3(BJ)": 10.73}}, {"state": "the path's start", "is": "a minimum", "energy_eV": -0.32, "lengths_Å": {"Ge49–F85": 3.98, "Ge57–H86": 3.35, "F85–H86": 0.94, "Ge49–Ge57": 2.44}, "stiff_vibrations_per_cm": [2054, 2076, 2094, 3669], "bonded_neighbours_Å": {"Ge49": "Cl84 2.25, Ge55 2.43, Ge57 2.44, Ge45 2.44", "Ge57": "H80 1.54, Ge51 2.43, Ge49 2.44, Ge40 2.45", "F85": "H86 0.94", "H86": "F85 0.94"}, "hirshfeld_charges_e": {"Ge49": 0.11, "Ge57": 0.06, "F85": -0.22, "H86": 0.12}, "gap_eV": {"r²SCAN+rVV10": 2.1, "HSE06-D3(BJ)": 2.45}, "dipole_e_Å": -0.39}, {"state": "saddle 1", "is": "a saddle", "energy_eV": 1.76, "lengths_Å": {"Ge49–F85": 2.92, "Ge57–H86": 2.16, "F85–H86": 1.13, "Ge49–Ge57": 3.15}, "angles_deg": {"H86–F85–Ge49": 6, "Ge57–Ge49–F85": 39, "F85–H86–Ge57": 67, "Ge49–Ge57–H86": 33}, "imaginary_wavenumber_per_cm": 586, "stiff_vibrations_per_cm": [2040, 2063, 2092], "bonded_neighbours_Å": {"Ge49": "H86 1.80, Cl84 2.23, Ge55 2.43, Ge45 2.45", "Ge57": "H80 1.54, F85 2.02, Ge51 2.41, Ge40 2.45", "F85": "H86 1.13, Ge57 2.02", "H86": "F85 1.13, Ge49 1.80"}, "hirshfeld_charges_e": {"Ge49": 0.07, "Ge57": 0.18, "F85": -0.14, "H86": 0.04}, "gap_eV": {"r²SCAN+rVV10": 1.83, "HSE06-D3(BJ)": 2.2}, "dipole_e_Å": -0.31}, {"state": "intermediate 1", "is": "a minimum", "energy_eV": 0.71, "lengths_Å": {"Ge49–F85": 2.95, "Ge57–H86": 2.11, "F85–H86": 2.34, "Ge49–Ge57": 3.46}, "stiff_vibrations_per_cm": [2039, 2068, 2081, 2084], "bonded_neighbours_Å": {"Ge49": "H86 1.54, Cl84 2.18, Ge45 2.40, Ge55 2.41", "Ge57": "H80 1.54, F85 1.78, Ge51 2.45, Ge40 2.46", "F85": "Ge57 1.78", "H86": "Ge49 1.54"}, "hirshfeld_charges_e": {"Ge49": 0.16, "Ge57": 0.23, "F85": -0.23, "H86": -0.09}, "gap_eV": {"r²SCAN+rVV10": 2.06, "HSE06-D3(BJ)": 2.42}, "dipole_e_Å": -0.31, "other_bonds_since_the_reactants": "Ge49–H86 and Ge57–F85 formed"}, {"state": "saddle 2", "is": "a saddle", "energy_eV": 1.4, "lengths_Å": {"Ge49–F85": 1.99, "Ge57–H86": 1.73, "F85–H86": 2.17, "Ge49–Ge57": 3.01}, "angles_deg": {"H86–F85–Ge49": 48, "Ge57–Ge49–F85": 43, "F85–H86–Ge57": 62, "Ge49–Ge57–H86": 29}, "stiff_vibrations_per_cm": [1444, 2027, 2064, 2079], "bonded_neighbours_Å": {"Ge49": "H86 1.71, F85 1.99, Cl84 2.22, Ge55 2.42, Ge45 2.48", "Ge57": "H80 1.54, H86 1.73, F85 2.05, Ge51 2.42, Ge40 2.45", "F85": "Ge49 1.99, Ge57 2.05", "H86": "Ge49 1.71, Ge57 1.73"}, "hirshfeld_charges_e": {"Ge49": 0.22, "Ge57": 0.19, "F85": -0.21, "H86": -0.09}, "gap_eV": {"r²SCAN+rVV10": 1.88, "HSE06-D3(BJ)": 2.25}, "dipole_e_Å": -0.3}, {"state": "the path's end", "is": "a minimum", "energy_eV": 0.9, "lengths_Å": {"Ge49–F85": 1.78, "Ge57–H86": 1.56, "F85–H86": 2.36, "Ge49–Ge57": 3.25}, "stiff_vibrations_per_cm": [1947, 2056, 2102, 2105], "bonded_neighbours_Å": {"Ge49": "F85 1.78, Cl84 2.21, Ge55 2.46, Ge45 2.51", "Ge57": "H80 1.53, H86 1.56, Ge40 2.39, Ge51 2.41", "F85": "Ge49 1.78", "H86": "Ge57 1.56"}, "hirshfeld_charges_e": {"Ge49": 0.27, "Ge57": 0.12, "F85": -0.22, "H86": -0.09}, "gap_eV": {"r²SCAN+rVV10": 1.91, "HSE06-D3(BJ)": 2.29}, "dipole_e_Å": -0.31}]}, "structures": {"about": "Positions in Å of the reacting groups and the atoms that hold them, with the vacuum along +z. The minima and saddles are r²SCAN+rVV10's. The slab is periodic in its plane, so two bonded atoms may be printed a cell apart.", "the path's start": "Ge40 8.00 4.25 13.24; Ge45 6.00 -0.03 13.21; Ge49 6.00 1.51 15.11; Ge51 10.01 1.42 15.24; Ge55 3.97 2.84 15.20; Ge57 8.04 2.84 15.23; H80 7.97 3.73 16.48; Cl84 5.93 0.23 16.96; F85 8.22 1.64 18.41; H86 7.49 1.16 18.08", "saddle 1": "Ge40 7.97 4.31 13.21; Ge45 6.01 0.02 13.27; Ge49 6.02 1.42 15.28; Ge51 10.11 1.35 15.23; Ge55 4.00 2.78 15.20; Ge57 8.60 3.23 15.31; H80 9.41 4.32 16.04; Cl84 5.56 -0.05 16.89; F85 7.45 3.32 16.97; H86 6.88 2.52 16.41", "saddle 2": "Ge40 8.08 4.35 13.18; Ge45 5.94 -0.09 13.27; Ge49 5.82 1.35 15.29; Ge51 10.04 1.43 15.23; Ge55 3.93 2.86 15.25; Ge57 8.28 3.09 15.26; H80 8.44 4.14 16.39; Cl84 5.60 -0.18 16.88; F85 6.96 2.28 16.62; H86 7.03 2.21 14.45", "the path's end": "Ge40 8.11 4.40 13.08; Ge45 5.93 -0.12 13.35; Ge49 5.60 1.05 15.54; Ge51 9.98 1.48 15.19; Ge55 3.94 2.85 15.29; Ge57 8.13 3.02 15.03; H80 7.77 3.75 16.32; Cl84 4.56 -0.01 17.19; F85 7.08 1.06 16.53; H86 6.85 2.28 14.53"}, "run_times": ["search for the step's paths with the learned potential PET-MAD and D3(BJ) (86 atoms): 1,867 s on 16 vCPUs (Intel Xeon).", "starts for a second search with the learned potential PET-MAD and D3(BJ) (86 atoms): 250 s on 8 vCPUs (AMD EPYC).", "searches for saddles and their ends with a learned potential, and not DFT (86 atoms): 63 s on one shared H100.", "single points on a second search's paths with the learned potential PET-MAD and D3(BJ) (86 atoms): 51 s on 4 vCPUs (AMD EPYC).", "single points of a molecule or a capped cluster in HSE06-D3(BJ), ωB97M-V, r²SCAN+rVV10, in a triple-zeta basis, in PySCF, 2 runs (20 to 22 atoms): 165 to 243 s each on 16 vCPUs (AMD EPYC, Intel Xeon).", "single points of a molecule or a capped cluster in HSE06-D3(BJ), ωB97M-V, r²SCAN+rVV10, in a triple-zeta basis, in PySCF (2 atoms): 10 s on 8 vCPUs (AMD EPYC)."]}